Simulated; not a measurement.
{"film": "amorphous In–Ga–Zn oxide (In:Ga:Zn = 3:2:1)", "defect": "one added H", "method": "Plane-wave PAW DFT in VASP 6.6.1, with the potentials In_d, Ga_d_GW, Zn, O and H, at 450 eV, in a periodic amorphous cell of about 72 metal atoms, made self-consistent at the one k-point (¼, ¼, ¼). Each run begins with a rough one in PBEsol, which in a charged cell gives a BRMIX warning, as it starts from neutral atoms. Every run is a single point at a structure that r²SCAN relaxed in our DFT code, in a cell that a learned potential had quenched. A defect's structure is a minimum from a search about one site. It needn't be the lowest there, nor its charge the stable one. The cell has one defect for about 100 O, and a uniform background cancels any charge. Its O are matched to the perfect film's by the least movement, which also names any vacant site, and a distance from the defect is from the nearest of that site and its H. The O K edge is the absorption of X-rays by one O's 1s electron, in the dipole approximation, as the mean of three polarisations. The cell is made self-consistent, without spin, with a whole 1s electron or half of one taken from that O and from the cell, in the meta-GGA r²SCAN or LAK. With that density held, the empty levels are found at four special k-points. A line's energy is its level, plus the cost in total energy of the whole hole in the same functional, plus one constant for each method, which puts crystalline ZnO's highest peak at 537.6 eV, the median of seven published spectra, which span 1.1 eV. Lines are Gaussians, 1 eV wide at half height, and there are no vibrations or excitations of a second electron. Everything is for 528 to 548 eV. The edge is where the cross-section first reaches 0.25 Mb, the mean energy is weighted by it, and a peak is a maximum that stands out by 3% of the highest. An initial-state shift is the depth of r²SCAN's 1s level with no hole, less the mean in the perfect cell. For that, the levels of the half of the atoms that lie furthest from the defect are aligned with the perfect cell's. The O is the hydroxyl's, or at a vacancy the one within 4 Å whose level the vacancy changes most, up or down. It's compared with the O at the same site of the perfect film. A film's spectrum would be the mean over all its O. The initial-state shifts aren't corrected for the charged defect's periodic images or background. In, Ga and Zn count as bonded to O within 2.65, 2.35 and 2.5 Å, and to H within 2.45, 2.2 and 2.25, and H to O within 1.3.", "film's_making": "The film is modelled by 8 cubic, periodic and stoichiometric cells of 174 atoms, with no surface and no hydrogen of their own. A learned potential cooled each from a melt, at 10 K/ps from 1,900 to 700 K, at no pressure. r²SCAN relaxed the cells to zero pressure, though a cube keeps a shear stress of about 1 GPa, and aged them: it put a vacancy (neutral, and +2) or a proton at each O, or a hydride beside each metal atom, relaxed, undid that and relaxed again, and kept any form that was over 0.04 eV lower with no O–O or metal–metal bond. A wider search can still find lower ones. A sputtered or ALD film isn't made so, and its structure may differ.", "known_errors": "At three sites in r²SCAN with a whole hole, a 3×3×3 mesh in place of the four k-points changed the cross-section by 1% on average, and moved the edge and peaks by at most 0.1 eV, though a faint peak can come or go. No larger cell was tried, and no second code has repeated a spectrum.", "lab_check": "Six measured peaks of crystalline β-Ga₂O₃, In₂O₃ and Mg(OH)₂ were compared with our nearest ones. On the scale that we had fixed beforehand, from the highest peaks of ZnO and MgO, r²SCAN's with a whole hole were 1.0 eV off on average, or 30% of the peaks' spacing, which misses our bar of 15%. That matched different peaks of MgO, so after seeing the spectra we set the scale here on ZnO alone. On it the miss is 0.5 eV (15%) with a whole hole in either functional, which is no fresh test. Half a hole does as well on the oxides, but gives no separate first peak in the hydroxide. The heights weren't checked, and we found no measured spectrum of a film like these or of a defect.", "series": "O K edges: added H atoms in amorphous In–Ga–Zn oxide (In:Ga:Zn = 3:2:1)", "cell": {"name": "cell 7, site 78", "atoms_with_no_defect": "In36 Ga24 Zn12 O102", "side_Å": 13.07, "film's_density_g/cm³": 6.15}, "charge": "+1", "hydrogen_is": "a hydroxyl", "atoms_within_4_Å_of_the_defect_or_described_below,_by_their_numbers_in_this_cell,_xyz_in_Å": "H 174: 0.00 0.00 0.00; O 140: 0.30 0.28 -0.89; O 105: -0.44 -0.47 1.75; Zn 67: -1.01 -0.54 -2.10; O 122: 0.95 2.11 0.92; In 24: 2.36 0.80 -0.24; Zn 71: -0.09 2.40 -0.71; O 78: -2.56 -0.16 -0.45; Ga 58: -2.15 -1.02 1.14; Zn 62: -0.23 1.38 2.31; O 114: 2.41 -0.87 1.08; Ga 44: 1.10 -1.47 2.17; O 112: -1.63 -2.77 0.86; O 139: 3.11 -0.63 -1.67; O 159: -1.80 0.98 -2.97; O 87: -1.96 -2.29 -2.10; O 101: -1.88 3.12 -0.58; Ga 59: -1.23 -3.42 -0.78; O 166: -2.18 1.99 2.37; O 79: 0.31 -1.58 -3.48; In 10: 1.95 -2.45 -2.39; In 1: -3.19 1.72 -1.56; O 129: 0.43 -3.68 -1.44; O 146: 1.00 -3.29 2.03", "O": "atom 140", "is": "a hydroxyl's O", "neighbours_(and_how_many_O_each_metal_has)": "Zn at 1.97 Å (5 O), Zn at 2.16 Å (4 O), In at 2.22 Å (6 O); H at 0.984 Å", "from_the_defect_Å": 0.98, "in_the_perfect_film": "Zn at 1.90 Å (4 O), Zn at 1.99 Å (4 O), In at 2.14 Å (6 O), In at 2.42 Å (6 O)", "moved_from_there_Å": 0.84, "initial-state_shift_in_r²SCAN_eV": 1.02, "of_which_the_change_from_the_perfect_film_eV": 1.33, "absorption_in_the_perfect_film": {"cross-section_in_Mb_at_every_0.5_eV_from_528_eV": {"r²SCAN, whole hole": "0.00 0.00 0.00 0.00 0.01 0.03 0.08 0.20 0.39 0.59 0.82 1.02 1.04 0.92 0.72 0.62 0.61 0.63 0.65 0.68 0.65 0.58 0.56 0.58 0.57 0.55 0.54 0.55 0.57 0.60 0.53 0.47 0.44 0.38 0.32 0.29 0.28 0.28 0.29 0.32 0.36", "r²SCAN, half a hole": "0.00 0.00 0.00 0.01 0.03 0.07 0.14 0.25 0.38 0.56 0.79 1.00 1.07 0.96 0.86 0.77 0.73 0.77 0.82 0.83 0.75 0.68 0.69 0.70 0.70 0.69 0.65 0.62 0.69 0.72 0.68 0.63 0.54 0.45 0.39 0.36 0.34 0.33 0.35 0.38 0.40", "LAK, whole hole": "0.00 0.00 0.00 0.00 0.01 0.04 0.10 0.25 0.43 0.60 0.81 0.99 1.01 0.89 0.69 0.58 0.59 0.61 0.63 0.65 0.62 0.56 0.53 0.55 0.55 0.54 0.52 0.52 0.54 0.57 0.52 0.46 0.43 0.37 0.31 0.29 0.28 0.28 0.29 0.33 0.35"}, "peaks_in_eV_(and_Mb)": {"r²SCAN, whole hole": "533.8 (1.05), 537.5 (0.68), 542.4 (0.60)", "r²SCAN, half a hole": "533.9 (1.07), 537.3 (0.84), 542.4 (0.72)", "LAK, whole hole": "533.8 (1.01), 537.4 (0.65), 542.5 (0.57)"}, "edge_eV": {"r²SCAN, whole hole": 531.63, "r²SCAN, half a hole": 531.5, "LAK, whole hole": 531.51}, "mean_energy_eV": {"r²SCAN, whole hole": 538.48, "r²SCAN, half a hole": 538.69, "LAK, whole hole": 538.44}}, "absorption_with_the_defect": {"cross-section_in_Mb_at_every_0.5_eV_from_528_eV": {"r²SCAN, whole hole": "0.00 0.00 0.00 0.00 0.00 0.00 0.00 0.00 0.00 0.02 0.07 0.18 0.33 0.50 0.74 0.98 1.13 1.15 1.24 1.52 1.59 1.22 0.85 0.65 0.54 0.53 0.55 0.54 0.55 0.54 0.53 0.52 0.52 0.47 0.42 0.39 0.35 0.30 0.26 0.26 0.27", "r²SCAN, half a hole": "0.00 0.00 0.00 0.00 0.00 0.00 0.00 0.00 0.02 0.05 0.11 0.18 0.27 0.39 0.52 0.71 0.90 0.97 0.98 0.96 1.02 1.16 1.39 1.38 1.09 0.89 0.78 0.76 0.78 0.80 0.78 0.73 0.65 0.59 0.55 0.50 0.44 0.37 0.34 0.33 0.34", "LAK, whole hole": "0.00 0.00 0.00 0.00 0.00 0.00 0.00 0.00 0.00 0.02 0.06 0.17 0.31 0.49 0.73 0.97 1.13 1.20 1.27 1.48 1.54 1.21 0.85 0.63 0.52 0.50 0.53 0.52 0.52 0.52 0.51 0.50 0.51 0.48 0.43 0.38 0.35 0.30 0.26 0.25 0.27"}, "peaks_in_eV_(and_Mb)": {"r²SCAN, whole hole": "537.8 (1.62)", "r²SCAN, half a hole": "539.2 (1.44)", "LAK, whole hole": "537.8 (1.57)"}, "edge_eV": {"r²SCAN, whole hole": 533.74, "r²SCAN, half a hole": 533.91, "LAK, whole hole": 533.79}, "mean_energy_eV": {"r²SCAN, whole hole": 539.38, "r²SCAN, half a hole": 540.12, "LAK, whole hole": 539.38}}, "change_from_the_perfect_film_eV": {"edge": {"r²SCAN, whole hole": 2.11, "r²SCAN, half a hole": 2.41, "LAK, whole hole": 2.29}, "mean energy": {"r²SCAN, whole hole": 0.9, "r²SCAN, half a hole": 1.43, "LAK, whole hole": 0.94}}, "run_times": ["r²SCAN ground state, with core levels and field gradients, in VASP, 2 runs (174 to 175 atoms): 656 to 1,096 s each on 16 vCPUs (Intel Xeon).", "r²SCAN single point with a core hole, and its absorption at that density, in VASP, 2 runs (174 to 175 atoms): 3,073 to 3,193 s each on 16 vCPUs (AMD EPYC, Intel Xeon).", "r²SCAN single point with half a core hole, and its absorption at that density, in VASP, 2 runs (174 to 175 atoms): 2,937 to 5,237 s each on 16 vCPUs (AMD EPYC, Intel Xeon).", "LAK single point with a core hole, and its absorption at that density, in VASP, 2 runs (174 to 175 atoms): 2,505 to 3,330 s each on 16 vCPUs (AMD EPYC).", "LAK ground state, with core levels and field gradients, in VASP, 2 runs (174 to 175 atoms): 629 to 807 s each on 16 vCPUs (Intel Xeon)."]}